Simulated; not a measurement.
{"material": "amorphous SiO₂/largely crystalline HfO₂ with an oxide layer of Nb", "family": "dipole layers between amorphous silica and largely crystalline hafnia", "design": {"dopant": "Nb", "codopant": null, "share": 50}, "added_cations_1e14_per_cm2": {"Nb": 7.26}, "method": "Learned potentials made this structure. NEP89 quenched the two films, and PET-MAD relaxed them, and then, with every mass set to 25 u, melted the middle of the stack at 5000 K, held it at 3200 K for 4.5 ps, cooled it to 1400 K in 9 ps and then to 100 K, and relaxed it. r²SCAN at 500 eV (PAW, Γ point, dipole correction) then relaxed it for up to 12 steps, towards 0.12 eV/Å. Atoms tagged 0 stayed where the potentials put them, and those tagged 2 moved as one body. The undoped stacks' and crystalline oxides' values were calculated beforehand in the DFT code, with the same PAW files. A threshold shift is the vacuum step of a blank, which is the same stack with a layer of HfO₂, less this stack's.", "check_against_measurements": "This method missed its check: for six elements, differences between mean shifts were 0.32 V off, where 0.25 was allowed and predicting no change gives 0.44. That supports a large change's direction, and not its size. The other quantities are unchecked. No measured shift was compared for Nb.", "limits": "There is no silicon channel, gate metal or fixed charge, and the layer was put at the interface by hand. The potentials have no explicit long-range electrostatics. PET-MAD's energies favour large dipoles more than r²SCAN's do, so it probably exaggerates differences between layers. The slab's free faces can set its gap. The melt's height is fixed by an assumed volume for each oxide, which the added thickness mostly repeats.", "note": "This is one small glass. Its step scatters from glass to glass by 0.6 to 1.2 V, depending on the layer, so only the mean of many is a prediction. A state's shares are as the DFT code divides it among the atoms, and another division would give other shares.", "zero_of_the_shifts": "The blank only adds HfO₂ to HfO₂, which should shift nothing, yet its vacuum step lies 0.26 ± 0.05 V from that of the stack with no layer, for an unknown cause. So the zero of these shifts is unsure by about that much, and those from the blank were mostly more negative than the measured ones. This layer's mean shift is negative from the blank and positive from the stack with no layer, so the calculation doesn't show which way it moves a threshold.", "threshold_shift_of_all_cells_V": {"mean": -0.194, "standard_error": 0.054, "cells": 128, "mean_from_the_stack_with_no_layer": 0.071}, "r2SCAN": {"vacuum_step_hafnia_less_silica_eV": -2.015, "slab_gap_eV": 3.187, "highest_filled_state_shares": {"O": 0.95, "Si": 0.02, "Hf": 0.0, "Nb": 0.02}, "lowest_empty_state_shares": {"O": 0.36, "Si": 0.01, "Hf": 0.03, "Nb": 0.61}, "threshold_shift_V": 0.154, "largest_force_left_eV_per_angstrom": 0.081, "dopants": {"Nb": {"effective_coordination_number": 4.53, "oxygen_bond_angstrom": 1.921, "share_of_its_oxygens_on_Si": 0.33, "share_of_its_oxygens_on_Hf": 0.37}}, "Si_O_Si_bridges": 43, "oxygens_on_one_Si": 10, "O_O_bonds": 0}, "structure_from_the_learned_potentials": {"cell_angstrom": [10.5, 10.5, 30.0], "elements": "O O O O Si O Si O O O O O Si O O Si Si Si O Si Si O O O Si O Si O O Si O O O Si O O O O O Si Si O O Si O O O O O Si Si O O O O O O Si Si O Si O O O Si Si O O Si O O Si O Hf Hf O O O O O O O O O O O O Hf O O Hf Hf O O O Hf Hf O O Hf O Hf Hf O Hf Hf Hf Hf O O Hf O Hf O O O O O O O O O O Hf O O O O Hf Hf Hf Hf O O O O Hf O Hf O O Hf O O Nb Nb O Nb Nb O O O O O O O O Nb O O O O O O Nb O Nb O O Nb O O", "tags": "0100111100100001010001101111000100100000111011001000101111110001101011012121122222111221122212221112111211211122221211112111212221121222222121111111111111111111111111111111", "positions_angstrom": [[7.958, 3.794, 7.79], [6.022, 8.443, 10.182], [5.118, 6.359, 5.49], [9.864, 5.05, 6.239], [2.912, 9.646, 9.787], [0.863, 2.867, 9.938], [4.536, 4.418, 10.304], [4.048, 9.816, 13.372], [9.252, 0.925, 7.941], [0.346, 1.408, 5.808], [4.218, 4.205, 11.898], [6.62, 9.999, 7.804], [1.799, 3.466, 8.752], [5.679, 4.941, 7.579], [5.818, 0.955, 5.631], [9.235, 7.883, 12.285], [1.825, 1.175, 6.486], [3.264, 8.541, 12.794], [1.164, 7.209, 6.697], [4.845, 2.131, 6.182], [5.746, 4.946, 5.946], [5.954, 3.678, 9.836], [4.032, 1.824, 12.851], [1.703, 10.051, 6.491], [0.941, 1.367, 10.588], [0.032, 2.402, 14.536], [6.219, 6.842, 10.487], [6.994, 5.193, 14.332], [5.318, 7.782, 7.819], [0.31, 5.913, 7.271], [3.46, 8.271, 6.145], [0.67, 1.686, 12.152], [8.858, 8.914, 8.97], [5.643, 9.071, 8.753], [2.91, 8.784, 11.195], [2.117, 8.838, 8.57], [7.311, 4.863, 5.481], [4.976, 3.59, 5.43], [1.847, 2.175, 7.774], [2.095, 8.552, 6.972], [9.047, 7.383, 9.466], [10.349, 0.279, 10.123], [7.827, 0.47, 10.332], [9.296, 1.217, 6.312], [8.131, 9.028, 12.054], [3.251, 3.9, 9.418], [4.357, 10.012, 9.071], [9.771, 6.56, 8.296], [6.386, 6.539, 12.032], [6.4, 3.652, 8.263], [5.002, 7.804, 6.219], [8.697, 2.614, 5.736], [9.918, 7.542, 10.842], [8.28, 0.032, 5.762], [6.252, 0.418, 12.477], [8.601, 9.928, 16.056], [4.897, 5.99, 10.036], [9.001, 0.009, 9.275], [4.969, 0.627, 13.449], [10.13, 8.273, 13.562], [6.719, 10.214, 6.166], [3.318, 1.574, 5.908], [5.481, 2.404, 7.692], [8.784, 0.921, 12.861], [7.729, 0.096, 11.938], [8.514, 4.124, 6.293], [2.328, 0.609, 10.222], [6.064, 8.851, 5.542], [3.807, 3.378, 13.247], [4.099, 7.19, 12.984], [1.253, 4.799, 8.003], [9.893, 2.062, 13.072], [6.294, 2.391, 22.747], [8.943, 9.339, 20.401], [7.759, 2.389, 24.139], [1.944, 5.914, 15.73], [9.709, 7.032, 18.546], [1.041, 5.892, 22.75], [1.042, 9.396, 22.746], [1.044, 2.395, 22.756], [9.017, 9.405, 22.549], [3.805, 7.645, 24.506], [7.765, 0.538, 20.656], [4.766, 6.414, 15.639], [0.236, 5.597, 14.077], [6.611, 4.137, 24.569], [3.768, 9.406, 22.55], [1.062, 0.634, 19.352], [9.541, 4.666, 18.5], [3.804, 4.143, 24.516], [5.181, 7.64, 23.04], [7.764, 5.888, 24.138], [7.007, 4.548, 17.095], [1.366, 7.644, 24.559], [9.02, 2.392, 22.557], [5.175, 0.642, 23.039], [5.908, 4.127, 18.717], [4.909, 7.575, 20.915], [4.982, 0.834, 20.762], [10.425, 0.645, 23.041], [5.366, 1.956, 17.987], [6.315, 0.606, 19.229], [3.605, 9.369, 20.412], [6.617, 7.64, 24.565], [3.42, 5.902, 20.392], [6.289, 7.6, 19.222], [7.764, 9.393, 24.136], [3.462, 2.417, 20.52], [10.245, 0.575, 20.936], [2.288, 9.634, 18.84], [2.514, 5.892, 24.136], [6.291, 9.391, 22.75], [2.512, 2.393, 24.144], [9.051, 4.144, 24.513], [9.988, 4.158, 20.866], [1.36, 0.642, 24.568], [4.76, 6.09, 18.789], [2.254, 2.251, 18.902], [2.423, 7.673, 20.406], [4.867, 4.025, 20.62], [9.051, 0.641, 24.514], [10.244, 7.682, 20.924], [2.44, 0.624, 20.866], [9.062, 6.041, 20.31], [6.608, 0.642, 24.565], [10.223, 9.552, 18.732], [3.802, 0.645, 24.512], [1.363, 4.146, 24.57], [10.429, 7.645, 23.037], [8.899, 2.299, 20.45], [1.279, 7.834, 18.601], [10.428, 4.141, 23.045], [7.709, 7.73, 20.632], [9.018, 5.894, 22.553], [9.056, 7.646, 24.506], [3.771, 5.89, 22.553], [2.513, 9.396, 24.134], [3.769, 2.397, 22.558], [5.176, 4.138, 23.044], [7.374, 7.284, 17.443], [6.292, 5.888, 22.754], [0.947, 3.898, 18.947], [2.997, 7.634, 17.486], [5.144, 9.378, 19.072], [8.744, 4.983, 13.862], [0.954, 3.993, 15.128], [9.223, 6.983, 15.846], [3.534, 5.99, 16.86], [8.542, 5.587, 17.17], [2.075, 8.244, 13.904], [9.082, 3.48, 12.763], [6.537, 8.183, 14.351], [4.672, 3.645, 14.61], [10.201, 2.16, 18.95], [5.378, 1.04, 14.975], [2.939, 1.834, 16.072], [2.296, 4.118, 20.636], [0.7, 7.421, 14.898], [0.566, 8.363, 16.571], [8.709, 6.404, 12.696], [1.876, 5.767, 18.793], [1.195, 3.744, 16.912], [7.636, 9.462, 18.68], [7.233, 5.571, 19.532], [5.764, 6.748, 13.856], [2.3, 3.752, 13.791], [8.937, 8.65, 17.131], [7.212, 2.695, 19.504], [4.223, 4.138, 17.357], [4.55, 2.39, 16.129], [7.649, 6.577, 9.718], [9.317, 4.451, 15.712]]}, "structure_after_r2SCAN": {"cell_angstrom": [10.5, 10.5, 30.0], "elements": "O O O O Si O Si O O O O O Si O O Si Si Si O Si Si O O O Si O Si O O Si O O O Si O O O O O Si Si O O Si O O O O O Si Si O O O O O O Si Si O Si O O O Si Si O O Si O O Si O Hf Hf O O O O O O O O O O O O Hf O O Hf Hf O O O Hf Hf O O Hf O Hf Hf O Hf Hf Hf Hf O O Hf O Hf O O O O O O O O O O Hf O O O O Hf Hf Hf Hf O O O O Hf O Hf O O Hf O O Nb Nb O Nb Nb O O O O O O O O Nb O O O O O O Nb O Nb O O Nb O O", "tags": "0100111100100001010001101111000100100000111011001000101111110001101011012121122222111221122212221112111211211122221211112111212221121222222121111111111111111111111111111111", "positions_angstrom": [[7.958, 3.794, 7.79], [6.03, 8.432, 10.181], [5.118, 6.359, 5.49], [9.864, 5.05, 6.239], [2.924, 9.65, 9.761], [0.879, 2.853, 9.945], [4.553, 4.421, 10.264], [4.122, 9.783, 13.372], [9.252, 0.925, 7.941], [0.346, 1.408, 5.808], [4.283, 4.194, 11.859], [6.62, 9.999, 7.804], [1.799, 3.466, 8.752], [5.679, 4.941, 7.579], [5.818, 0.955, 5.631], [9.367, 7.813, 12.169], [1.825, 1.175, 6.486], [3.398, 8.517, 12.707], [1.164, 7.209, 6.697], [4.845, 2.131, 6.182], [5.746, 4.946, 5.946], [5.973, 3.681, 9.832], [4.22, 1.757, 12.732], [1.703, 10.051, 6.491], [0.99, 1.334, 10.541], [0.165, 2.159, 14.515], [6.248, 6.822, 10.425], [7.153, 5.152, 14.226], [5.318, 7.782, 7.819], [0.31, 5.913, 7.271], [3.46, 8.271, 6.145], [0.738, 1.545, 12.115], [8.858, 8.914, 8.97], [5.643, 9.071, 8.753], [2.959, 8.787, 11.155], [2.117, 8.838, 8.57], [7.311, 4.863, 5.481], [4.976, 3.59, 5.43], [1.847, 2.175, 7.774], [2.095, 8.552, 6.972], [9.065, 7.39, 9.436], [10.442, 0.222, 10.041], [7.926, 0.477, 10.341], [9.296, 1.217, 6.312], [8.229, 8.921, 11.949], [3.26, 3.898, 9.399], [4.357, 10.012, 9.071], [9.771, 6.56, 8.296], [6.513, 6.409, 11.932], [6.4, 3.652, 8.263], [5.002, 7.804, 6.219], [8.697, 2.614, 5.736], [10.049, 7.525, 10.728], [8.28, 0.032, 5.762], [6.35, 0.269, 12.412], [8.868, 9.748, 15.744], [4.903, 5.995, 9.999], [9.053, -0.003, 9.257], [5.099, 0.55, 13.377], [10.283, 8.186, 13.421], [6.719, 10.214, 6.166], [3.318, 1.574, 5.908], [5.481, 2.404, 7.692], [8.866, 0.758, 12.894], [7.834, -0.009, 11.906], [8.514, 4.124, 6.293], [2.393, 0.628, 10.18], [6.064, 8.851, 5.542], [3.879, 3.279, 13.135], [4.286, 7.196, 12.833], [1.253, 4.799, 8.003], [9.985, 1.888, 13.064], [6.631, 2.2, 22.387], [9.228, 9.146, 20.068], [8.096, 2.198, 23.78], [2.126, 5.763, 15.462], [9.885, 6.86, 18.233], [1.378, 5.701, 22.39], [1.378, 9.205, 22.387], [1.381, 2.204, 22.397], [9.354, 9.214, 22.189], [4.142, 7.454, 24.146], [8.063, 0.354, 20.331], [4.968, 6.276, 15.466], [0.395, 5.448, 13.833], [6.948, 3.946, 24.209], [4.105, 9.215, 22.19], [1.352, 0.458, 19.008], [9.814, 4.499, 18.207], [4.14, 3.952, 24.156], [5.518, 7.449, 22.68], [8.1, 5.698, 23.778], [7.215, 4.29, 16.8], [1.703, 7.453, 24.199], [9.356, 2.202, 22.198], [5.512, 0.451, 22.679], [6.151, 3.961, 18.448], [5.222, 7.41, 20.58], [5.324, 0.58, 20.493], [10.762, 0.454, 22.682], [5.313, 1.835, 18.027], [6.598, 0.432, 18.943], [3.894, 9.182, 20.072], [6.953, 7.449, 24.205], [3.709, 5.717, 20.088], [6.552, 7.444, 18.903], [8.1, 9.202, 23.776], [3.852, 2.2, 20.089], [10.552, 0.398, 20.587], [2.535, 9.427, 18.536], [2.85, 5.701, 23.776], [6.628, 9.2, 22.39], [2.849, 2.202, 23.784], [9.388, 3.953, 24.153], [10.326, 3.952, 20.52], [1.696, 0.451, 24.208], [5.04, 5.926, 18.504], [2.507, 2.075, 18.575], [2.732, 7.49, 20.124], [5.225, 3.87, 20.366], [9.387, 0.45, 24.154], [10.586, 7.494, 20.532], [2.778, 0.461, 20.495], [9.354, 5.853, 19.976], [6.945, 0.451, 24.205], [10.474, 9.378, 18.419], [4.138, 0.454, 24.152], [1.7, 3.955, 24.211], [10.765, 7.454, 22.677], [9.19, 2.108, 20.094], [1.486, 7.651, 18.37], [10.764, 3.95, 22.685], [8.006, 7.532, 20.303], [9.355, 5.704, 22.193], [9.392, 7.455, 24.146], [4.108, 5.698, 22.193], [2.849, 9.205, 23.774], [4.105, 2.206, 22.198], [5.512, 3.947, 22.684], [7.554, 7.102, 17.115], [6.629, 5.697, 22.394], [1.227, 3.715, 18.69], [3.209, 7.438, 17.255], [5.412, 9.208, 18.717], [8.87, 4.912, 13.69], [1.037, 3.821, 14.92], [9.392, 6.768, 15.562], [3.688, 5.804, 16.611], [8.704, 5.403, 16.94], [2.221, 8.128, 13.777], [9.22, 3.323, 12.733], [6.691, 8.175, 14.21], [4.649, 3.564, 14.553], [10.464, 1.967, 18.6], [5.56, 0.992, 14.889], [3.048, 1.592, 15.872], [2.667, 3.895, 20.298], [0.871, 7.229, 14.676], [0.756, 8.14, 16.358], [8.852, 6.314, 12.507], [2.095, 5.599, 18.549], [1.464, 3.631, 16.667], [7.898, 9.274, 18.367], [7.544, 5.393, 19.143], [5.925, 6.726, 13.734], [2.328, 3.542, 13.554], [9.153, 8.472, 16.827], [7.508, 2.47, 19.107], [4.386, 3.978, 17.216], [4.608, 2.249, 16.023], [7.669, 6.584, 9.651], [9.514, 4.276, 15.49]]}, "run_times": ["melt and quench of 2 cells with the learned potential PET-MAD, 64 runs (172 atoms): 2,460 to 5,323 s each on 4 vCPUs (AMD EPYC, Intel Xeon).", "r²SCAN relaxation, 128 runs (172 atoms): 103 to 619 s each on 16 vCPUs (AMD EPYC, Intel Xeon).", "HSE06 single point, 4 runs (172 atoms): 422 to 573 s each on 16 vCPUs (AMD EPYC)."]}